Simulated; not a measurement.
{"formula": "C11H13Cl2N3OPt", "space_group": "P-1", "property": "spin–orbit splittings at the band edges", "method": {"name": "r²SCAN with spin–orbit coupling", "program": "dft", "known_error": "In our tests on 11 semiconductors with no atom heavier than tellurium, r²SCAN's split-off energies were typically 5% under the measured ones (in Carrier and Wei, arXiv:cond-mat/0403409), while its gaps are usually too narrow, and its spin splittings have had only one test against measurement (Sakano et al., arXiv:1205.3005)."}, "notes": ["The bands, and so the gap, were made self-consistent with spin–orbit coupling, with no atom moved.", "The crystal has an inversion, which with time reversal keeps every level twofold, so no band's spins are split.", "Coordinates of k are in the reciprocal axes of the conventional cell.", "The remaining notes are on the crystal's structure and ground state.", "In a crystal of molecules, the gap in r²SCAN+rVV10 was typically 35 to 45% narrower than by G₀W₀ in our tests.", "With spin–orbit coupling a gap in r²SCAN+rVV10 is usually too narrow, so it needn't be nearer the real one than the gap without."], "values": {"r²SCAN_gap_without_the_coupling_eV": 2.5, "r²SCAN_gap_with_the_coupling_eV": 2.26, "valence_top_at": "zone-boundary point k = (0.5, −0.5, 0)", "conduction_bottom_at": "zone-boundary point k = (0, 0.5, −0.5)", "valence_spin_splitting_meV": 0, "valence_spin_splitting_coefficient_α_eV_Å": 0, "conduction_spin_splitting_meV": 0, "conduction_spin_splitting_coefficient_α_eV_Å": 0}, "structure": {"cell": {"a": 8.929, "b": 8.668, "c": 9.643, "alpha": 102.08, "beta": 99.94, "gamma": 110.4}, "sites": [["N", "2i", 0.0478, 0.184, 0.1202], ["N", "2i", 0.051, 0.2469, 0.0057], ["N", "2i", 0.0861, 0.3606, 0.7849], ["H", "2i", -0.0159, 0.4429, 0.6231], ["H", "2i", 0.0494, 0.839, 0.8325], ["H", "2i", 0.1331, 0.0668, 0.4815], ["H", "2i", 0.2056, 0.1073, 0.2525], ["H", "2i", 0.2332, 0.5183, 0.5247], ["H", "2i", 0.2187, 0.9242, 0.4], ["H", "2i", 0.3538, 0.1286, 0.5183], ["H", "2i", 0.3693, 0.8447, 0.7585], ["H", "2i", 0.4056, 0.2044, 0.0715], ["H", "2i", 0.414, 0.8477, 0.5835], ["H", "2i", 0.4676, 0.3552, 0.8606], ["H", "2i", 0.4825, 0.4791, 0.6513], ["H", "2i", 0.4914, 0.0401, 0.7281], ["Pt", "2i", 0.1053, 0.6948, 0.1216], ["C", "2i", 0.0937, 0.4251, 0.6705], ["C", "2i", 0.1884, 0.1605, 0.1625], ["C", "2i", 0.1958, 0.2653, 0.9734], ["C", "2i", 0.2193, 0.3346, 0.8517], ["C", "2i", 0.2337, 0.0236, 0.4994], ["C", "2i", 0.235, 0.9468, 0.6246], ["C", "2i", 0.233, 0.4675, 0.6182], ["C", "2i", 0.2869, 0.2102, 0.0707], ["C", "2i", 0.3631, 0.3765, 0.8052], ["C", "2i", 0.3702, 0.4448, 0.6876], ["C", "2i", 0.3859, 0.9157, 0.6779], ["O", "2i", 0.117, 0.9107, 0.6782], ["Cl", "2i", 0.275, 0.6289, 0.2871], ["Cl", "2i", 0.3059, 0.7709, -0.001]], "relaxed_in": "r²SCAN+rVV10", "starting_structure": "a measured one from the Crystallography Open Database"}, "ground_state": {"method": "r²SCAN+rVV10", "program": "dft", "energy_above_hull_meV_per_atom": 233, "magnetic_order": "none"}, "notes_on_the_results": {"notes": ["Without the coupling, the valence edge at the zone-boundary point k = (0.5, −0.5, 0) has three levels within 246 meV. With it, the second pair of levels there lies 176 meV lower than the first, and the third 363 meV lower. The closest fit to one threefold level has a split-off energy of 216 meV. That doesn't count as a value, since without the coupling another level lies only 15 meV beyond them, and may be among those pairs.", "Without the coupling, the conduction edge isn't a threefold level that lies clear of the other bands, so it gets no split-off energy.", "The remaining notes are on the crystal's structure and ground state.", "Its volume ends 6% smaller than in the measured structure from which it began. The calculation leaves out thermal and zero-point expansion."]}, "run_times": {"this_property": ["r²SCAN single point, 2 runs (62 atoms): 7 s (18 k-points) and 35 s (80 k-points) on 16 vCPUs.", "r²SCAN single point with band energies, 3 runs (62 atoms, 18 k-points): from 11 s (bands at 15 k-points) to 57 s (bands at 78 k-points) on 16 vCPUs, summing to 96 s.", "r²SCAN+SOC single point with band energies (62 atoms, 18 k-points, with a search for the band edges over many further k-points): 39 s on 16 vCPUs (Intel Xeon).", "Together these used 47 vCPU-minutes."]}}